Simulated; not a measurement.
{"formula": "Ta5Nb2Co6", "space_group": "R-3m", "property": "orbital make-up of the electronic states", "method": {"name": "r²SCAN, with Löwdin's projections of the states", "program": "our DFT code", "known_error": "In our tests on 61 crystals, our DFT code and VASP agreed within 0.05 eV on a centre and 1 point on a share nine times in ten, but another choice of orbitals often changes a share by 10 to 60% of itself, and typically moves a centre by 0.1 eV, or by 0.3 for an early metal's d and 0.7 for a metal's p."}, "notes": ["Our DFT code projects the states on free atoms' orbitals, made orthogonal by Löwdin's method, and our own script averages over energy, so counts and shares are approximate.", "A shell's centre is the mean energy of the middle 80% of its filled states, over all its element's atoms, and its marks are the means around their 10% and 90% points. Its count includes its share of the bonds, so a formally empty shell has one too.", "Energies are from the Fermi level, and states are counted down to −12 eV, or −17 for Ta 5d and Nb 4d. A shell may have gaps between its marks, so its centre is a mean and needn't be a level. Weight in a distant band can pull a mark far out, and the centre too.", "Densities of states are of both spins, and are converged to about 5%, except beside narrow peaks and in dips. Those at the Fermi level are averaged over about 0.1 eV, so beside a steep edge they take in its tail.", "The rest of the states lies in shells that aren't named, such as most elements' outer s, or in no orbital, as between the atoms. Most metals' empty p shells aren't projected on, so their neighbours' counts and shares take in part of that weight.", "These states are calculated without spin–orbit coupling, which would split Ta 5d.", "The remaining notes are on the crystal's structure and ground state.", "r²SCAN puts the magnetic metals Cr, Fe and Co too low in energy beside many of their compounds, so one that has been made can seem unstable, most of all where that element is among its competing phases."], "caution": "The crystal's structure or ground state is in some doubt; see the notes after the results.", "structure": {"cell": {"a": 4.965, "c": 25.887}, "sites": [["Ta", "3a", 0, 0, 0], ["Ta", "6c", 0, 0, 0.1656], ["Ta", "6c", 0, 0, 0.3464], ["Nb", "6c", 0, 0, 0.451], ["Co", "18h", 0.1618, 0.8382, 0.7446]], "relaxed_in": "r²SCAN", "starting_structure": "a calculated one from the Open Quantum Materials Database"}, "values": {"filled_shells": {"Ta 5d": {"electrons_per_atom": 4.1, "centre_eV": -2.52, "lower_mark_eV": -4.7, "upper_mark_eV": -0.5}, "Nb 4d": {"electrons_per_atom": 4.4, "centre_eV": -2.43, "lower_mark_eV": -4.6, "upper_mark_eV": -0.7}, "Co 3d": {"electrons_per_atom": 7.8, "centre_eV": -2.18, "lower_mark_eV": -3.9, "upper_mark_eV": -0.7}}, "states_at_the_fermi_level_per_eV_per_atom": 0.99, "mean_states_per_eV_per_atom_in_ranges_from_the_fermi_level": {"−1.5 to 0 eV": 1.24, "−0.3 to 0 eV": 1.01, "0 to 0.3 eV": 0.91, "0 to 1.5 eV": 0.88}, "shares_at_the_fermi_level_percent": {"Co 3d": 42, "Ta 5d": 35, "Nb 4d": 12, "the rest": 11}, "states_at_the_fermi_level_per_eV_per_atom_of_its_element": {"Ta 5d": 0.9, "Nb 4d": 0.76, "Co 3d": 0.9}}, "ground_state": {"method": "r²SCAN", "program": "our DFT code", "energy_above_hull_meV_per_atom": 47, "magnetic_order": "antiferromagnetic", "kind_of_order_is_decided_in_this_method": false}, "notes_on_the_results": {"notes": ["Within 1.5 eV of the Fermi level the density of states, per eV and atom and averaged over about 0.1 eV, is highest (1.58) at −1.35 eV. Within 1.5 eV of the Fermi level it is lowest (0.64) at +0.80 eV.", "The remaining notes are on the crystal's structure and ground state.", "The magnetic order is undecided, since the lowest states are too close to rank with confidence. DFT often gives a metal weak moments that the real one lacks, so this one's may not be real.", "In its magnetic order, a distortion strains the crystal by up to 0.2%, which is averaged out in the structure that is given."]}, "run_times": {"this_property": ["Our DFT code, r²SCAN single point with density of states (26 atoms, 140 k-points, 832-point k-mesh for the density of states, spin-polarised): 5.5 min on 16 vCPUs (AMD EPYC)."]}}